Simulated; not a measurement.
{"formula": "LiC2O2", "space_group": "C2/m", "property": "point defect", "of": {"defect": "interstitial H"}, "method": {"name": "r²SCAN supercell at one k-point, searched from several starting structures in PBEsol, corrected for its size, and set against HSE06's band edges", "program": "VASP 6.6.1, with our DFT code for the band edges and the permittivity, and pydefect 0.10.1 for the correction", "known_error": "Hydrogen's levels were 0.07 eV from measured ones on average in eight semiconductors, though in wide gaps it came out deep where a shallow state is also seen; formation energies were 0.5 eV off for Schottky and Frenkel pairs, nearly all in halides, and a like calculation of neutral oxygen vacancies was 0.8 eV off."}, "notes": ["Charges from +1 to −1 were calculated, in a supercell of 80 atoms whose images lie 9.5 Å apart. There, at one mean-value k-point, away from Γ, VASP relaxed twelve defect structures with PBEsol, and then, with r²SCAN, the best at each charge that the defect held. A relaxation stops, often at its first step in the second functional, once it is predicted to gain under 4 meV more in the first or 8 meV in the second, and that gain is counted. One that runs out of steps may have up to 50 meV left. The size correction (after Kumagai and Oba) uses a static permittivity of 3.7 to 6.2 by axis.", "Only its likeliest places were calculated, so a lower one may have been missed. Only the nearest neighbours are listed, so longer bonds may be left out. HSE06 often makes so wide a gap too narrow, by a few tenths of an eV or, in the widest, by over 2 eV, so levels may lie further from one edge or both than is given, and one just inside the true gap may be missed. The edges' error also passes into the formation energies of charged states, and of those with a shallow or localised carrier.", "The remaining notes are on the crystal's structure and ground state.", "The gap in r²SCAN is typically 20 to 30% too narrow, by our tests."], "structure": {"cell": {"a": 7.126, "b": 9.53, "c": 3.294, "beta": 101.2}, "sites": [["Li", "4g", 0, 0.1459, 0], ["C", "4h", 0, 0.3914, 0.5], ["C", "4i", 0.3603, 0, 0.334], ["O", "4h", 0, 0.2597, 0.5], ["O", "4i", 0.1925, 0, 0.1342]], "relaxed_in": "r²SCAN", "starting_structure": "a calculated one from the Materials Project"}, "values": {"host_band_gap_eV": 3.7, "stable_charges": [1, -1], "transition_levels": [{"charges": "+1/-1", "above_valence_band_eV": 2.05, "below_conduction_band_eV": 1.65}], "formation_energy_with_fermi_level_at_valence_band_top_eV": {"+1": -0.02, "0": 2.35, "-1": 4.07}, "formation_energy_with_fermi_level_in_mid_gap_eV": 1.83, "growth_for_these_energies": {"favours_the_defect": "most", "chemical_potentials_from_elements_at_0_K_eV": {"H": -0.71}, "in_equilibrium_with": ["H₂ gas at 1000 K and 1 bar"]}, "capture_of_a_carrier": {"charge_before": 0, "captures": "electron", "zero_phonon_line_eV": 1.98, "relaxation_energy_eV": 0.84, "mean_phonon_energy_meV": 139, "huang_rhys_factor": 6.1, "classical_barrier_to_nonradiative_capture_eV": 0.38, "emission_peak_if_radiative_eV": 1.14, "emission_width_at_300_K_eV": 0.81}}, "ground_state": {"method": "r²SCAN", "program": "our DFT code", "energy_above_hull_meV_per_atom": 294, "magnetic_order": "none"}, "notes_on_the_results": {"notes": ["Aligned by the mean electrostatic potential, HSE06's valence-band top lies 0.76 eV below r²SCAN's, and its conduction-band bottom 0.39 eV above r²SCAN's, whose gap is 2.55 eV with the supercell's settings. Unless it is said below, a deep level stays put while those edges move, so its depth changes by that edge's shift.", "The level (+1/−1) takes more than one electron at once (negative U), and there the charge 0 lies 0.33 eV higher.", "At a charge of +1, it has 1 O at 1.09 Å. At a charge of −1, it has 1 C at 1.12 Å.", "At a charge of 0 the defect can capture an electron from the conduction-band bottom, which frees 1.98 eV. The atoms then move, by 1.3 amu^½ Å in mass-weighted distance, and give 0.84 eV to phonons, so the emission peaks at 1.14 eV. Of that relaxation, 0.29 eV is the correction for the cell's size, mostly for the ions' polarisation beyond it. The motion and its forces are only those within the cell. By the forces that set off that motion, the phonons' mean energy is 139 meV, and so the Huang–Rhys factor is 6.1. That makes the band 0.81 eV wide at half its height in the cold, and 0.81 eV at 300 K. The two states' parabolas cross 0.38 eV up, which is the classical barrier to capture without light. Any error in HSE06's gap passes into these energies. This capture is at the level (0/−1), 1.72 eV above the valence-band top and 1.98 eV below the conduction-band bottom. That isn't among the levels above, since the state at a charge of 0 misses being stable by 0.33 eV where it comes nearest. In that state, with one unpaired electron and 54% of the atoms' spin on two O and one C, it has 1 C at 1.14 Å. Stiff modes rule the phonons' mean energy, so the Huang–Rhys factor is a lower bound. The electron is taken from its band's edge, though by this method it first traps itself in this crystal, by 0.49 eV, which would lower the zero-phonon line by as much. In our tests in GaN, this method's emission peaks were 0.15 to 0.9 eV too low.", "H₂ is taken as no richer than at 1000 K and 1 bar, and all else is at 0 K. Steam and hydrogen's other gaseous compounds are counted only as solids at 0 K, so in a crystal that hydrogen reduces easily the true formation energy is higher. With the Fermi level less than 0.02 eV above the valence-band top its energy is below zero, so it would form until it had pushed the Fermi level back."]}, "run_times": {"this_property": ["Our DFT code, r²SCAN single point (10 atoms, 96 k-points): 6 s on 4 vCPUs (Intel Xeon).", "Our DFT code, HSE06 single point with band energies (10 atoms, 96 k-points, bands at 2 k-points): 62 s on 16 vCPUs (Intel Xeon).", "Our DFT code, r²SCAN single point with band energies (10 atoms, 175 k-points, bands at 4 k-points): 7 s on 4 vCPUs (Intel Xeon).", "Our DFT code, r²SCAN DFPT Γ-point phonons, permittivity and Born charges with their ground state (10 atoms, 144 k-points, further k-points of its own for the field's response): 14 s on 16 vCPUs (Intel Xeon).", "pydefect, finite-size charge corrections, 14 runs: 2 to 3 s each on 4 vCPUs (AMD EPYC), summing to 30 s.", "Its runs, timed or not, include those on the perfect crystal, and any on an element, but not those behind its hull of competing phases."]}}